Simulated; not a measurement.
{"formula": "CaC2O4·3H2O", "space_group": "P-1", "property": "large polarons", "method": {"name": "r²SCAN+rVV10, by Fröhlich's model and Feynman's solution of it, from the band masses, the Born charges and the vibrations at Γ, with the response to a field in r²SCAN", "program": "dft", "known_error": "In our tests on six simple semiconductors and halides, the electrons' coupling lay within 20% of the value that follows from measurements in five (listed by Devreese, arXiv:cond-mat/0004497) and was half of it in CuCl (whose measured phonon we took from memory), and holes, edges of d or f bands and compounds of Pb, Bi or Po weren't tested."}, "notes": ["Masses are in electron masses, at the polar phonons' energy from each band edge, and α is the Fröhlich coupling. The model leaves out short-range forces, which can trap a carrier whatever its α.", "Here k is in the reciprocal vectors of the cell that is given.", "The remaining notes are on the crystal's structure and ground state.", "The gap in r²SCAN+rVV10 is typically 20 to 30% too narrow, by our tests."], "caution": "Some of these results are doubtful; see the notes after them.", "values": {"electron_frohlich_coupling": 9.99, "electron_polaron_binding_meV": null, "electron_polaron_mass_m_e": null, "hole_frohlich_coupling": 14.7, "hole_polaron_binding_meV": null, "hole_polaron_mass_m_e": null, "mean_longitudinal_polar_phonon_meV": 64}, "structure": {"cell": {"a": 6.073, "b": 6.986, "c": 8.359, "alpha": 76.38, "beta": 69.31, "gamma": 69.67}, "sites": [["Ca", "2i", 0.0933, 0.2697, 0.1911], ["H", "2i", 0.1575, 0.2114, 0.836], ["H", "2i", 0.2139, 0.0013, 0.5769], ["H", "2i", 0.2671, 0.9793, 0.9137], ["H", "2i", 0.2918, 0.8481, 0.3722], ["H", "2i", 0.3766, 0.8107, 0.6694], ["H", "2i", 0.4629, 0.8664, 0.1847], ["C", "2i", 0.062, 0.398, 0.5489], ["C", "2i", 0.4193, 0.5759, 0.9446], ["O", "2i", 0.0721, 0.409, 0.6935], ["O", "2i", 0.1416, 0.2403, 0.475], ["O", "2i", 0.2207, 0.1225, 0.9312], ["O", "2i", 0.2311, 0.537, 0.9496], ["O", "2i", 0.2483, 0.8508, 0.6129], ["O", "2i", 0.2897, 0.8969, 0.2534], ["O", "2i", 0.4925, 0.7278, 0.8575]], "relaxed_in": "r²SCAN+rVV10", "starting_structure": "a measured one from the Crystallography Open Database"}, "ground_state": {"method": "r²SCAN+rVV10", "program": "dft", "energy_above_hull_meV_per_atom": 28, "magnetic_order": "none"}, "notes_on_the_results": {"notes": ["ε∞ is 2.35 and ε₀ is 5.00, and 1/ε∞ − 1/ε₀, as a mean over directions, is 0.225. The longitudinal polar modes that screen most lie between 24 and 211 meV. One mean stands for them only roughly.", "Electrons, at a point near k = (0.23, −0.37, 0.39): the conductivity mass is 6.8, and α uses ⟨√m⟩² = 7.8. Summed over the polar modes, α is 9.99, and with a mean phonon of 64 meV the length √(ħ/2mω) is 2.8 Å. The polaron is bound by 859 meV, and its mass is 1400. With the band's anisotropy, the coupling is taken to add to the polaron's mass as α = 11.18 would in a round band. By direction and band, the masses run from about 4.0 to 17 or more, so one mass stands for them only roughly. The polaron's binding and mass count as no value, since so strongly coupled a carrier may well trap itself and hop, which a large polaron's model doesn't describe.", "Holes, at a point near k = (0.26, 0.09, −0.02): the conductivity mass is 13, and α uses ⟨√m⟩² = 16. Summed over the polar modes, α is 14.66, and with a mean phonon of 63 meV the length √(ħ/2mω) is 1.9 Å. The polaron is bound by 1620 meV, and its mass is 13000. By direction and band, the masses run from about 8.3 to 57 or more, so one mass stands for them only roughly. The polaron's binding and mass count as no value, since so strongly coupled a carrier may well trap itself and hop, which a large polaron's model doesn't describe."]}, "run_times": {"this_property": ["r²SCAN+rVV10 finite-difference Γ-point phonons with their ground state (32 atoms, 36 k-points): 6.8 min on 16 vCPUs (Intel Xeon).", "r²SCAN DFPT permittivity and Born charges with their ground state (32 atoms, 36 k-points, further k-points of its own for the field's response): 13 s on 16 vCPUs (AMD EPYC).", "r²SCAN+rVV10 single point with band energies, 4 runs (32 atoms, 36 k-points): from 7 s (bands at 1 k-point) to 46 s (bands at 393 k-points) on 16 vCPUs (Intel Xeon), summing to 1.8 min.", "Together these used 2.3 vCPU-hours."]}}